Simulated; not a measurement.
{"formula": "Sr10Cu5W2Mo3O30", "space_group": "P-1", "property": "magnetic ground state among collinear orders", "method": {"name": "r²SCAN+U (U = 3 eV on Cu, 3 eV on W and 2.7 eV on Mo)", "program": "dft", "known_error": "It can choose the wrong order, or give one to a crystal that really has none, and on three antiferromagnets of divalent Cu in our tests, r²SCAN with a U made the strongest coupling 1.3 to 1.9 times the measured one. Its competing phases and elements may have used any of our builds. Put on one zero, their energies agreed within 0.13 meV per atom in nine of ten, but about one magnetic run in fifty ended in another state."}, "notes": ["The moments are spins alone, and a site's is that within a sphere whose radius is about 0.4 of its atom's shortest bond.", "A label such as Cu1 counts that element's sites, in the structure's order.", "The values with spin–orbit coupling rest on a further run, with no atom moved and the spins started along c. All the others leave it out.", "In our tests on ten oxides and oxychlorides of divalent Cu, the gap in r²SCAN with a U missed measured ones by 0.4 eV on average, and was from 1.0 too narrow to 0.4 too wide."], "caution": "Some of these results are doubtful; see the notes after them.", "values": {"magnetic_order": "antiferromagnetic", "kind_of_order_is_decided_in_this_method": true, "net_moment_μB_per_formula_unit": 0.0, "site_moments_μB": {"Cu1": [0.73, -0.73], "Cu2": [0.72, -0.72], "Cu3": [0.72, -0.72], "O1": [0.04, -0.04], "O3": [0.05, -0.05], "O4": [0.05, -0.05], "O6": [0.04, -0.04], "O7": [0.04, -0.04], "O9": [0.05, -0.05], "O10": [0.05, -0.05], "O12": [0.04, -0.04], "O13": [0.04, -0.04], "O15": [0.05, -0.05]}, "with_spin_orbit": {"sizes_of_spin_moments_μB": {"Cu": 0.72}}, "without_it_on_the_same_k_points": {"sizes_of_spin_moments_μB": {"Cu": 0.72}}, "list_of_orders": [{"order": "the ground state's order (spins opposed in 1/3 of the Cu2–Cu2 pairs at 5.40 Å, all of the Cu2–Cu3 pairs at 5.40 Å, all of the Cu1–Cu3 pairs at 5.40 Å and 1/3 of the Cu2–Cu2 pairs at 5.71 Å)", "energy_meV_per_magnetic_atom": -18.6}, {"order": "spins opposed in 1/3 of the Cu2–Cu2 pairs at 5.40 Å, all of the Cu2–Cu3 pairs at 5.40 Å, all of the Cu1–Cu3 pairs at 5.40 Å and 2/3 of the Cu2–Cu2 pairs at 5.71 Å", "energy_meV_per_magnetic_atom": -18.6}, {"order": "spins opposed in 2/3 of the Cu2–Cu2 pairs at 5.40 Å, none of the Cu2–Cu3 pairs at 5.40 Å, none of the Cu1–Cu3 pairs at 5.40 Å and half of the Cu2–Cu2 pairs at 5.71 Å", "energy_meV_per_magnetic_atom": -18.6}, {"order": "spins opposed in all of the Cu2–Cu2 pairs at 5.40 Å, none of the Cu2–Cu3 pairs at 5.40 Å, none of the Cu1–Cu3 pairs at 5.40 Å and half of the Cu2–Cu2 pairs at 5.71 Å", "energy_meV_per_magnetic_atom": -16.1}, {"order": "parallel spins", "energy_meV_per_magnetic_atom": 0}]}, "structure": {"cell": {"a": 5.403, "b": 5.71, "c": 22.954, "alpha": 88.09, "beta": 83.24, "gamma": 61.76}, "sites": [["Sr", "2i", 0.0499, 0.0514, 0.8492], ["Sr", "2i", 0.1501, 0.1502, 0.5499], ["Sr", "2i", 0.2502, 0.2485, 0.2508], ["Sr", "2i", 0.3497, 0.3505, 0.9499], ["Sr", "2i", 0.4495, 0.4509, 0.6498], ["Cu", "1a", 0, 0, 0], ["Cu", "2i", 0.2002, 0.1993, 0.4002], ["Cu", "2i", 0.3998, 0.4013, 0.7997], ["W", "2i", 0.3004, 0.299, 0.1002], ["Mo", "1h", 0.5, 0.5, 0.5], ["Mo", "2i", 0.0995, 0.1013, 0.6997], ["O", "2i", 0.0173, 0.9246, 0.6414], ["O", "2i", 0.0369, 0.5831, 0.3455], ["O", "2i", 0.073, 0.5807, 0.86], ["O", "2i", 0.1278, 0.6192, 0.54], ["O", "2i", 0.1664, 0.6157, 0.0551], ["O", "2i", 0.1827, 0.2773, 0.758], ["O", "2i", 0.2179, 0.1248, 0.0413], ["O", "2i", 0.2355, 0.7858, 0.7449], ["O", "2i", 0.2725, 0.7794, 0.2603], ["O", "2i", 0.3263, 0.8212, 0.9394], ["O", "2i", 0.3636, 0.8155, 0.4548], ["O", "2i", 0.3821, 0.4737, 0.1592], ["O", "2i", 0.4178, 0.3234, 0.4417], ["O", "2i", 0.4347, 0.9822, 0.1453], ["O", "2i", 0.4717, 0.9818, 0.6596]], "relaxed_in": "r²SCAN+U (U = 3 eV on Cu, 3 eV on W and 2.7 eV on Mo)", "starting_structure": "a calculated one from the Alexandria database"}, "ground_state": {"method": "r²SCAN+U", "program": "dft", "energy_above_hull_meV_per_atom": 27}, "notes_on_the_results": {"notes": ["By their coarse meshes of k-points, the list's energies can be several meV off.", "Spins are opposed in 1/3 of the Cu2–Cu2 pairs at 5.40 Å and in none of the Cu1–Cu1 pairs at 5.40 Å. The spins form alternating (001) layers, 4.6 Å apart.", "This is the lowest state found from 38 collinear starts. The list's distances and energies, per Cu, are from rougher runs with fewer k-points, on the structure relaxed from parallel spins. With the full k-points, and relaxed only where that promised a gain, this state lies 18.6 meV per Cu below parallel spins. Relaxing this order promised next to no gain, so its structure is the one to which the parallel start relaxed. The list leaves out further states, from −15.5 up.", "The electrons with a U may settle in several states, and this is the lowest that a search found in this cell."]}}